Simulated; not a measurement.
{"formula": "Zr5Si3", "space_group": "P6_3/mcm", "property": "relaxed structure and ground state", "method": {"name": "B3LYP", "program": "dft", "in_general": "The crystal is relaxed with density functional theory in a plane-wave PAW code, using B3LYP, a hybrid functional that was fitted to molecules, with a fifth of exact exchange, with spin. DFT starts from a learned potential's guess (PET-MAD or PET-OMat) where that lies near the starting structure, and from the starting structure too where the guess goes far. A few collinear magnetic orders are tried wherever a moment survives, and the relaxation keeps the starting symmetry unless such an order lowers it. All this is at 0 K, for perfectly ordered crystals, without zero-point energy, spin–orbit coupling, a Hubbard U or long-range dispersion forces. Here r²SCAN relaxes each crystal first and searches its magnetic orders. B3LYP then relaxes it again on a coarser k-mesh, and its energy is corrected to the usual mesh by the change that r²SCAN shows between the two. In HSE06, where we tested it, that leaves an error of about 2 meV per atom in an insulator, and up to 20 in a metal. Where both functionals give a crystal no moments and a gap of over 0.15 eV, and r²SCAN shows that the coarser mesh displaces its structure, that is corrected in the same way."}, "notes": ["B3LYP began from r²SCAN's result, and ran on a coarser k-mesh. Its energy is corrected to the usual mesh by the change that r²SCAN shows between the two, which in a metal leaves it uncertain by 5 to 20 meV per atom."], "values": {"volume_Å3_per_atom": 19.66, "density_g_per_cm3": 5.71, "formation_energy_eV_per_atom": -0.758, "band_gap_eV": 0.0, "magnetic_order": "none"}, "structure": {"cell": {"a": 8.041, "c": 5.617}, "sites": [["Zr", "4d", "1/3", "2/3", 0], ["Zr", "6g", 0.2554, 0, 0.25], ["Si", "6g", 0.6134, 0, 0.25]], "relaxed_in": "B3LYP", "starting_structure": "a measured one from the Crystallography Open Database", "before_relaxation": {"space_group": "P6_3/mcm", "cell": {"a": 7.886, "c": 5.558}, "sites": [["Zr", "4d", "1/3", "2/3", 0], ["Zr", "6g", 0.25, 0, 0.25], ["Si", "6g", 0.61, 0, 0.25]]}}, "measured": ["Measured at an unlisted temperature: a = 7.886 Å and c = 5.558 Å (Monatshefte für Chemie 84, 677, 1953; COD 1540890). The relaxed volume is 5.1% larger. In the measured cell, the relaxed fractional coordinates put every atom within 0.05 Å of its measured place."], "notes_on_the_results": {"notes": ["Relaxed Zr₅Si₃: space group P6_3/mcm, 16 atoms in the primitive cell, 19.66 Å³ per atom, 5.71 g/cm³", "Neighbours: Zr1 has 8 Zr (2 at 2.81 and 6 at 3.35 Å) and 6 Si at 2.86 Å. Zr2 has 5 Si (2 at 2.74, 1 at 2.88 and 2 at 3.00 Å) and 10 Zr (4 at 3.35, 4 at 3.48 and 2 at 3.56 Å). Si has 9 Zr at 2.74 to 3.00 Å. The shortest Si–Si distance is 3.35 Å.", "Formation energy: −0.758 eV per atom, from hcp Zr (space group P6_3/mmc) and Si (space group Fd-3m).", "Magnetism: no moments. No lower state with moments came from a search in r²SCAN.", "r²SCAN had relaxed the crystal to 19.29 Å³ per atom.", "Band gap (B3LYP): none, so it is a metal."]}, "run_times": {"this_calculation": ["r²SCAN single point, 11 runs (16 atoms): from 6 s (175 k-points, light settings) to 53 s (175 k-points, spin-polarised, light settings) on 4 vCPUs, summing to 4.7 min.", "r²SCAN single point, 4 runs: from 6 s (16 atoms, 441 k-points) to 2.6 min (32 atoms, 100 k-points, spin-polarised, light settings) on 16 vCPUs (AMD EPYC), summing to 3.6 min.", "r²SCAN relaxation (16 atoms, 175 k-points, 4 steps): 31 s on 16 vCPUs (AMD EPYC).", "B3LYP relaxation (16 atoms, 80 k-points, 5 steps): 19 min on 16 vCPUs (AMD EPYC).", "Together these used 6.5 vCPU-hours."]}}